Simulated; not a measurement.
{"material": "amorphous Ga₇₄Al₂₆ oxide", "family": "amorphous oxide semiconductors", "design": {"base": "Ga", "second": "Al", "second_percent": 26, "third": null, "third_percent": 0, "fourth": null, "fourth_percent": 0}, "nominal_atomic_percent": {"Al": 10.4, "Ga": 29.6, "O": 60.0}, "method": "One cell of this glass, which learned potentials quenched from the melt and DFT then relaxed. One cell's values scatter about the glass's. Springs kept the hot anions from pairing. So fast a quench leaves more disorder than a real glass has, and the composition may really crystallise or unmix. VASP then calculated the cells in r²SCAN+rVV10 at one k-point, without spin. A cell counts as relaxed if no force is over 0.15 eV/Å. A learned potential proposes how the ions follow a strain or a field, and directions in which it slides are pinned. That can leave one cell's modulus a fifth too high. The moduli are Voigt's averages, an upper bound. Neighbours are counted within 1.32 times the cation's usual distance to its three nearest anions, and their means are over the cations. The mean bond length averages each kind of bond's median. The formation energy is from the elements' crystals and molecules, whose runs had their own cutoff and k-meshes, with no correction. The electrons' responses are plain r²SCAN's. The spectrum is of independent electrons on a finer mesh, with the empty bands raised by HSE06's shift. Tauc's line is fitted where α is 30,000 to 200,000 per cm, and no gap is given where it ends well below the cells' lowest transitions. The index is at 633 nm, from ε∞ in a finite field, with that spectrum's dispersion.", "check_against_measurements": {"summary": "Against measurements on dense films and bulk glasses of oxides and oxynitrides, this method's mean error, and its root-mean-square error in a change, were: density 1% low and 5% (45 cases); Young's modulus 18% low and 21% (29 cases); index 1% high and 3% (34 cases); dielectric constant κ 3% low and 37% (76 cases); Tauc gap 13% low and 23% (31 cases, and 1 with no value). Over amorphous materials of all sorts, they were 1% high and 2% for 50 bond lengths, and 1% high and 13% for 53 coordination numbers. No formation energy or thermal conductivity was compared.", "properties": {"density": {"bar": "met", "least_change_taken_as_resolved": "12%"}, "Young's modulus": {"bar": "missed, with an error in a change of 21% (23% among films), against a bar of 11% and 64% for predicting no change", "least_change_taken_as_resolved": "26%"}, "refractive index": {"bar": "missed, with an error in a change of 4.1% among films, against a bar of 3.5% and 19% for predicting no change", "least_change_taken_as_resolved": "7%"}, "dielectric constant κ": {"bar": "missed, with an error in a change of 37% (45% among films), against a bar of 15% and 90% for predicting no change", "least_change_taken_as_resolved": "57%"}, "mean bond length": {"bar": "missed, with an error in a change of 2.7% among films, against a bar of 2% and 22% for predicting no change", "least_change_taken_as_resolved": "4%"}, "mean coordination number": {"bar": "missed, with an error in a change of 13% (15% among films), against a bar of 10% and 69% for predicting no change", "least_change_taken_as_resolved": "17%"}}}, "atoms_in_the_cell": {"Al": 11, "Ga": 29, "O": 60}, "density_g_per_cm3": 4.841, "youngs_modulus_gpa": 140.228, "mean_coordination": 4.675, "mean_bond_length_angstrom": 1.876, "formation_energy_ev_per_atom": -2.342, "static_dielectric_constant": 10.542, "refractive_index": 1.844, "bulk_modulus_gpa": 114.164, "shear_modulus_gpa": 54.13, "electronic_dielectric_constant": 3.319, "hse06_gap_between_levels_at_gamma_ev": 3.893, "failures": [], "structure_from_the_learned_potential": {"cubic_cell_side_angstrom": 10.426, "positions_angstrom": {"Al": [[5.774, 5.919, 10.315], [5.051, 9.392, 3.17], [6.986, 8.256, 8.124], [9.362, 1.784, 4.281], [10.401, 8.202, 7.573], [9.952, 2.129, 7.188], [9.11, 10.297, 9.303], [6.178, 0.431, 9.616], [2.435, 2.777, 8.706], [10.285, 7.455, 2.226], [5.302, 3.058, 0.154]], "Ga": [[10.055, 3.98, 9.815], [1.58, 0.523, 6.276], [4.237, 1.861, 6.067], [4.121, 6.873, 4.6], [8.755, 6.956, 9.805], [1.371, 8.8, 10.364], [1.489, 6.825, 5.928], [1.99, 9.205, 3.661], [0.727, 1.402, 1.039], [5.196, 5.572, 7.249], [3.569, 0.376, 1.4], [10.152, 4.128, 2.452], [5.465, 5.028, 2.838], [3.044, 6.69, 1.448], [2.473, 6.014, 8.958], [9.55, 8.937, 4.824], [7.346, 7.521, 2.202], [7.195, 6.942, 5.289], [1.846, 2.195, 3.662], [5.029, 9.507, 6.47], [8.194, 1.924, 1.25], [7.152, 3.246, 8.293], [7.313, 3.877, 5.319], [9.852, 5.412, 4.825], [7.611, 0.677, 6.464], [6.157, 1.744, 3.618], [2.572, 4.155, 6.28], [2.722, 3.64, 1.12], [4.382, 8.518, 9.824]], "O": [[2.122, 0.413, 4.426], [4.648, 10.282, 10.399], [4.915, 8.669, 4.793], [3.077, 2.88, 4.921], [10.042, 5.931, 3.014], [1.858, 4.411, 8.142], [9.431, 0.881, 0.313], [3.754, 6.008, 2.986], [1.382, 7.597, 1.369], [6.922, 9.423, 6.639], [0.533, 9.432, 6.395], [6.292, 7.021, 6.873], [5.233, 8.902, 8.28], [8.102, 7.841, 3.982], [6.928, 6.987, 9.533], [1.536, 3.914, 2.612], [9.087, 0.675, 7.751], [6.293, 8.926, 2.128], [4.44, 5.832, 8.881], [1.314, 7.016, 7.721], [8.264, 2.419, 5.995], [2.641, 1.865, 1.935], [3.686, 2.654, 10.006], [0.315, 1.938, 5.552], [10.089, 5.767, 9.918], [1.827, 10.421, 0.564], [8.771, 0.153, 4.949], [5.837, 6.134, 4.344], [6.45, 1.52, 8.209], [6.647, 5.859, 1.617], [0.145, 1.636, 2.827], [8.911, 7.719, 1.14], [8.754, 7.755, 8.047], [9.084, 3.307, 8.367], [6.139, 3.572, 3.911], [4.66, 7.191, 0.633], [5.848, 1.201, 5.41], [7.469, 9.669, 9.458], [3.403, 9.137, 2.433], [4.665, 3.918, 1.542], [10.077, 7.282, 5.664], [2.479, 5.334, 0.32], [6.356, 4.197, 9.739], [3.714, 3.019, 7.366], [6.268, 4.099, 6.895], [3.683, 5.754, 6.122], [9.115, 3.548, 1.019], [6.507, 1.745, 0.44], [2.695, 7.943, 9.502], [3.559, 0.225, 6.683], [8.223, 5.423, 5.625], [4.909, 0.709, 2.846], [7.891, 1.626, 3.015], [1.258, 1.69, 7.831], [0.203, 8.841, 3.296], [2.454, 7.762, 4.734], [0.001, 9.091, 9.229], [1.116, 2.886, 10.277], [1.138, 5.063, 5.462], [9.32, 3.667, 4.036]]}}, "structure_relaxed_by_dft": {"cubic_cell_side_angstrom": 10.399, "positions_angstrom": {"Al": [[5.773, 5.879, 10.295], [5.04, 9.362, 3.134], [6.978, 8.229, 8.106], [9.312, 1.807, 4.266], [10.368, 8.149, 7.506], [9.93, 2.145, 7.148], [9.111, 10.272, 9.271], [6.13, 0.359, 9.505], [2.416, 2.752, 8.721], [10.263, 7.458, 2.208], [5.289, 3.019, 0.137]], "Ga": [[10.06, 3.993, 9.77], [1.597, 0.519, 6.271], [4.26, 1.876, 6.098], [4.12, 6.848, 4.597], [8.751, 6.96, 9.769], [1.378, 8.781, 10.305], [1.541, 6.755, 5.923], [1.995, 9.184, 3.649], [0.719, 1.403, 1.058], [5.149, 5.515, 7.244], [3.549, 0.391, 1.39], [10.097, 4.132, 2.453], [5.451, 5.006, 2.838], [3.037, 6.687, 1.46], [2.446, 5.991, 8.958], [9.535, 8.94, 4.808], [7.339, 7.488, 2.208], [7.149, 6.994, 5.326], [1.814, 2.212, 3.701], [5.06, 9.512, 6.424], [8.157, 1.91, 1.216], [7.14, 3.22, 8.239], [7.33, 3.905, 5.272], [9.799, 5.459, 4.829], [7.602, 0.664, 6.453], [6.128, 1.727, 3.617], [2.526, 4.111, 6.29], [2.713, 3.629, 1.153], [4.41, 8.48, 9.816]], "O": [[2.12, 0.419, 4.419], [4.636, 10.25, 10.391], [4.915, 8.649, 4.759], [3.093, 2.871, 4.937], [10.003, 5.943, 3.006], [1.81, 4.379, 8.152], [9.419, 0.865, 0.31], [3.738, 5.966, 2.992], [1.379, 7.585, 1.351], [6.967, 9.332, 6.575], [0.514, 9.426, 6.371], [6.171, 7.03, 6.888], [5.286, 9.034, 8.305], [8.086, 7.838, 3.99], [6.907, 6.968, 9.509], [1.518, 3.929, 2.654], [9.086, 0.686, 7.727], [6.293, 8.901, 2.107], [4.415, 5.804, 8.885], [1.318, 6.991, 7.71], [8.249, 2.424, 5.981], [2.608, 1.864, 1.967], [3.672, 2.59, 9.999], [0.329, 1.982, 5.511], [10.104, 5.781, 9.889], [1.818, 0.004, 0.55], [8.744, 0.181, 4.921], [5.839, 6.116, 4.351], [6.434, 1.476, 8.114], [6.658, 5.814, 1.616], [0.111, 1.672, 2.832], [8.893, 7.719, 1.129], [8.724, 7.691, 7.979], [9.074, 3.313, 8.329], [6.094, 3.554, 3.921], [4.669, 7.145, 0.654], [5.833, 1.13, 5.408], [7.488, 9.63, 9.411], [3.397, 9.085, 2.406], [4.666, 3.897, 1.523], [10.094, 7.274, 5.654], [2.46, 5.313, 0.345], [6.335, 4.168, 9.693], [3.71, 3.029, 7.398], [6.231, 4.064, 6.844], [3.618, 5.742, 6.124], [9.086, 3.546, 0.991], [6.496, 1.706, 0.361], [2.72, 7.923, 9.465], [3.553, 0.225, 6.68], [8.187, 5.47, 5.68], [4.882, 0.703, 2.829], [7.855, 1.629, 2.992], [1.259, 1.688, 7.807], [0.207, 8.841, 3.272], [2.455, 7.743, 4.721], [10.386, 9.033, 9.179], [1.123, 2.876, 10.261], [1.098, 5.01, 5.459], [9.205, 3.699, 4.033]]}}, "run_times": ["melt and quench on the learned potential PET-MAD-S 1.6 (with VASP's single points, to correct its pressure), 6 runs (100 atoms): 1,933 to 3,577 s each on 16 vCPUs (AMD EPYC, Intel Xeon).", "r²SCAN+rVV10 relaxation in VASP, 6 runs (100 atoms): 497 to 1,287 s each on 16 vCPUs (AMD EPYC, Intel Xeon).", "r²SCAN response to a field in VASP, 4 runs (100 atoms): 1,403 to 2,551 s each on 16 vCPUs (AMD EPYC, Intel Xeon).", "r²SCAN+rVV10 force constants in VASP, 4 runs (100 atoms): 975 to 3,119 s each on 16 vCPUs (AMD EPYC).", "r²SCAN+rVV10 elastic constants in VASP, 6 runs (100 atoms): 1,065 to 3,089 s each on 16 vCPUs (AMD EPYC, Intel Xeon).", "HSE06 levels in VASP, 4 runs (100 atoms): 212 to 297 s each on 16 vCPUs (AMD EPYC).", "r²SCAN optical spectrum in VASP, 4 runs (100 atoms): 1,276 to 2,328 s each on 16 vCPUs (AMD EPYC)."]}